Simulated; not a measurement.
{"property": "core-level binding energies and their shifts (XPS)", "surface": "bare amorphous HfO₂", "species": "EtOH (ethanol), after a reaction on the surface. It is split into C2H5O (bonded to the surface's Hf) and H (bonded to the surface's O). Within the adsorbate 1 O–H bond opened.", "structure_from": "r²SCAN+rVV10 in our DFT code relaxed it, after a search with a learned potential. That search was for the whole adsorbate and met this product on the way, so other products may lie lower, and the barrier to it wasn't calculated. In that functional it lies at -2.11 eV from the clean slab and the free adsorbate.", "series": ["Core levels of the products of the adsorption of water and the alcohols, ROH, on bare amorphous HfO₂, changing the group R", "Core levels of the products of the adsorption of EtOH on bare HfO₂, changing its form and face", "Core levels of the products of the adsorption of EtOH on amorphous HfO₂, changing how the surface is ended"], "slab": "The slab was cut from a glass that the learned potential PET-MAD-S 1.6 quenched from the melt, and that r²SCAN+rVV10 relaxed to zero stress. Its lower part is held, and carries three split water molecules. That potential placed the water, and annealed the slab, and r²SCAN+rVV10 then chose among several forms. Here its cell has 60 O, 28 Hf, 12 H and 2 C in all, on 1.19 nm², which makes 0.84 of the added species per nm². This is one patch of 1.2 nm² of one glass, whose sites differ from each other and from other patches'.", "definition": "A binding energy is the energy that takes one electron out of that atom's core shell, with the other electrons relaxed and the nuclei held, as in the main line of an X-ray photoelectron spectrum (XPS). It counts from the clean face's vacuum level, with the substrate's own lines held where they are on the clean face, as spectra are aligned in practice. A measured spectrum counts from the sample's Fermi level, and so lies several eV lower, so it's the distances between the lines here, the substrate's included, that compare with one. A shift is this line less the other, so that a positive one is a higher binding energy. Its initial-state part is the change in the depth of the shell's Kohn–Sham level without a hole, and its final-state part is the rest, which is negative where the hole is better screened. Satellites, multiplets and vibrations are left out.", "method": "Plane-wave PAW DFT in VASP 6.6.1, in r²SCAN, HSE06 and PBEsol, all on that one structure, with a cutoff of 450 eV, real-space projectors, Gaussian smearing of 0.05 eV, the Γ point, and the Coulomb kernel cut off across the vacuum. The PAW files are O, Hf_sv_GW, H and C. Each energy is the difference of two self-consistent total energies, with and without the hole (ΔSCF). The hole is spherical and has no spin, and the rest of the core is frozen. The runs have no spin. The electron leaves the slab. Our own classical correction turns the thin slab, with a hole in every cell, into a thick solid with one hole. It treats the hole as a charge in a layered dielectric (after Komsa and Pasquarello, Phys. Rev. Lett. 110, 095505, 2013), whose permittivity is the slab's own answer to a field in r²SCAN. With a hole the bands' fillings are held, with few or no empty bands, so VASP's warnings of too few bands and of their order are expected. The energy is minimised until a step gains under 3 meV, or for at most 16 steps (twice, if those still gain over 30), in PBEsol from the ground state's orbitals, and then in each other functional from the last one's. That aims at the state which grows out of the ground state, though where the hole pulls an empty level down, electrons can drift into it. Charges are Bader's, from critic2, and count the hole's own. They're only a rough guide to a shift, since a hole makes its atom's basin swell, and the border between two atoms of one element moves easily. So a species' gain of Bader electrons overstates what the hole draws from the slab, most of all where its atom is bonded to the surface. A bond here is a distance within about 0.4 Å of the sum of two covalent radii.", "scale": "The calculation gives only differences, so each functional is made to match one measured line of each element, which no shift depends on: O 1s at 539.9 eV in H2O gas (as given by Ozaki et al., 2016); C 1s at 290.84 eV in CH4 gas (as given by Wang and Chong, 2025); Hf 4f7/2 at 14.2 eV from the Fermi level in hafnium (as given by the X-Ray Data Booklet), with HSE06 made to match r²SCAN on HfCl4 gas instead. ", "known_errors": "Our lab check was on OH, water and small molecules on oxides, half of them on TiO₂. r²SCAN missed 14 measured shifts between two lines of one element in one sample by 0.30 eV on average, or 11% of their mean size (HSE06 by 0.31 eV and PBEsol by 0.29 eV), and by 1.1 at most, and had the right sign in 14 of the 14 of 0.2 eV or more. It missed 4 distances between lines of unlike elements by 0.34 eV on average, or 0.16% (HSE06 by 0.26 eV and PBEsol by 0.53 eV), and by 0.5 at most. That met our own marks. It had no case like this one, with such a species on this sort of substrate, so these values' errors may be larger. A transition metal's own line in a compound is less sure: r²SCAN missed 6 measured shifts of Ti, Cr, Fe and Co between gases by 0.45 eV on average, or 18% (HSE06 by 0.30 eV). The scale of Hf is set in a metallic crystal, and carries over to other materials less well. On such scales r²SCAN's binding energies of gases were off from measurements by -0.1 to +0.1 eV for Sn, -1.2 to -0.3 eV for Ti, -1.1 to -0.3 eV for Cr, +0.3 to +0.4 eV for Fe and +0.2 to +0.9 eV for Co (at most 0.3%), and no other element was tested. A distance between such a line and another element's has that error too, and shifts between like compounds should be surer. On the molecules by which we chose the PAW files, r²SCAN's shifts differed on average from those of all-electron PySCF, whose whole core relaxes, by 0.03 eV for O (2%; 8 molecules; 0.05 eV in the final-state part alone), 0.05 eV for C (1%; 10 molecules; 0.03 eV in the final-state part alone) and 0.04 eV for Hf (2%; 3 molecules; 0.25 eV in the final-state part alone). In tests on a few insulators and semiconductors, a line moved by 0.03 eV on average and 0.16 at most with the holes twice as far apart, at the same coverage (21 holes, in PBEsol); by 0.03 eV on average and 0.10 at most with a thicker slab (9 holes, in PBEsol); by 0.01 eV on average and 0.08 at most with a finer k-mesh (15 holes, in PBEsol); by 0.03 eV on average and 0.13 at most with a cutoff of 600 eV and exact projectors (9 holes, in r²SCAN). Between our thin slabs of one compound, the distance of the substrate's own lines from each other varies by up to about 0.4 eV (0.7 in SrTiO₃). No shift of a surface species from a free molecule was checked against measurements, and such a one also has the error of the face's vacuum level. The lines are for this coverage, and include the field of the species in the other cells. In three PBEsol tests outside metals, a quarter of the coverage moved a line by 0.14 to 0.37 eV, or 14 to 27% of the species' change to the vacuum level. A line also depends on its structure: bonds 0.02 Å shorter moved one molecule's Hf 4f by 0.22 eV.", "substrate": {"about": "Its own lines are of a hole on one atom near the clean slab's middle, which is only 5 Å under its outermost atoms, moved by their initial-state shifts to the mean of that element's atoms there.", "binding_energy_eV": {"Hf 4f7/2": {"r²SCAN": 21.77, "HSE06": 21.77, "PBEsol": 21.44}, "O 1s": {"r²SCAN": 535.61, "HSE06": 535.62, "PBEsol": 535.77}}, "standard_deviation_of_those_atoms'_levels_in_r²SCAN_eV": {"Hf": 0.26, "O": 0.36}, "electronic_permittivity_in_the_slab's_middle_in_r²SCAN": 4.4, "change_of_the_vacuum_level_from_the_clean_face's_in_r²SCAN_eV": -0.44}, "lines": [{"line": "O 1s", "atom": "O1", "which_is": "O in C2H5O, bonded to C, and to Hf of the surface", "atoms_like_it_with_itself": 1, "bond_lengths_ang": {"C": [1.42], "surface Hf": [2.0]}, "hydrogen_bonds": ["accepted from O, 1.60 Å from the H"], "height_over_the_clean_face's_outermost_heavy_atom_ang": 0.1, "binding_energy_eV": {"r²SCAN": 536.39, "HSE06": 536.36, "PBEsol": 536.54}, "shifts": [{"from": "the substrate's own line", "eV": {"r²SCAN": 0.79, "HSE06": 0.74, "PBEsol": 0.77}, "initial-state_part_in_r²SCAN_eV": 0.08, "final-state_part_in_r²SCAN_eV": 0.71}, {"from": "free EtOH's O bonded to H and C", "eV": {"r²SCAN": -2.37, "HSE06": -2.4, "PBEsol": -2.29}, "initial-state_part_in_r²SCAN_eV": 0.24, "final-state_part_in_r²SCAN_eV": -2.61}], "in_r²SCAN": {"bader_charge_without_and_with_the_hole_e": [-1.23, -0.72], "species'_gain_of_bader_electrons_with_the_hole": 0.28, "correction_for_the_hole's_images_already_included_eV": 2.61}}, {"line": "C 1s", "atom": "C2", "which_is": "C in C2H5O, bonded to 2 H, O and C", "atoms_like_it_with_itself": 1, "bond_lengths_ang": {"H": [1.1, 1.1], "O": [1.42], "C": [1.52]}, "height_over_the_clean_face's_outermost_heavy_atom_ang": 1.1, "binding_energy_eV": {"r²SCAN": 291.64, "HSE06": 291.67, "PBEsol": 291.62}, "shifts": [{"from": "free EtOH's C bonded to 2 H, O and C", "eV": {"r²SCAN": -0.7, "HSE06": -0.71, "PBEsol": -0.74}, "initial-state_part_in_r²SCAN_eV": 0.72, "final-state_part_in_r²SCAN_eV": -1.42}], "in_r²SCAN": {"bader_charge_without_and_with_the_hole_e": [0.55, -0.54], "species'_gain_of_bader_electrons_with_the_hole": 0.16, "correction_for_the_hole's_images_already_included_eV": 2.81}}, {"line": "C 1s", "atom": "C3", "which_is": "C in C2H5O, bonded to 3 H and C", "atoms_like_it_with_itself": 1, "bond_lengths_ang": {"H": [1.09, 1.09, 1.1], "C": [1.52]}, "height_over_the_clean_face's_outermost_heavy_atom_ang": 0.8, "binding_energy_eV": {"r²SCAN": 290.22, "HSE06": 290.24, "PBEsol": 290.19}, "shifts": [{"from": "free EtOH's C bonded to 3 H and C", "eV": {"r²SCAN": -0.52, "HSE06": -0.51, "PBEsol": -0.58}, "initial-state_part_in_r²SCAN_eV": 0.84, "final-state_part_in_r²SCAN_eV": -1.36}], "in_r²SCAN": {"bader_charge_without_and_with_the_hole_e": [0.0, -1.13], "species'_gain_of_bader_electrons_with_the_hole": 0.12, "correction_for_the_hole's_images_already_included_eV": 2.79}}, {"line": "Hf 4f7/2", "atom": "Hf4", "which_is": "surface Hf bonded to 5 O, and to O of the species", "atoms_like_it_with_itself": 1, "bond_lengths_ang": {"O": [1.98, 2.05, 2.14, 2.17, 2.26], "species O": [2.0]}, "height_over_the_clean_face's_outermost_heavy_atom_ang": -1.9, "binding_energy_eV": {"r²SCAN": 21.59, "HSE06": 21.58, "PBEsol": 21.25}, "shifts": [{"from": "the substrate's own line", "eV": {"r²SCAN": -0.19, "HSE06": -0.19, "PBEsol": -0.19}, "initial-state_part_in_r²SCAN_eV": -0.27, "final-state_part_in_r²SCAN_eV": 0.08}], "in_r²SCAN": {"bader_charge_without_and_with_the_hole_e": [2.6, 2.74], "correction_for_the_hole's_images_already_included_eV": 2.37}}, {"line": "O 1s", "atom": "O5", "which_is": "surface O bonded to H and 2 Hf", "atoms_like_it_with_itself": 1, "bond_lengths_ang": {"H": [1.01], "Hf": [2.12, 2.14]}, "hydrogen_bonds": ["donated to O, 1.60 Å from the H"], "height_over_the_clean_face's_outermost_heavy_atom_ang": 0.2, "binding_energy_eV": {"r²SCAN": 536.96, "HSE06": 536.98, "PBEsol": 536.99}, "shifts": [{"from": "the substrate's own line", "eV": {"r²SCAN": 1.36, "HSE06": 1.36, "PBEsol": 1.22}, "initial-state_part_in_r²SCAN_eV": 0.53, "final-state_part_in_r²SCAN_eV": 0.83}], "in_r²SCAN": {"bader_charge_without_and_with_the_hole_e": [-1.36, -0.82], "correction_for_the_hole's_images_already_included_eV": 2.56}}], "agreement_of_the_functionals": {"shifts_whose_sign_they_agree_on": 6, "shifts_whose_sign_they_disagree_on": 0, "their_mean_span": "0.07 eV, or 7% of the shifts' mean size"}, "clean_face's_top_atoms'_binding_energies_in_r²SCAN_eV": ["O bonded to 3 Hf, 2.7 Å deep: 535.61", "Hf bonded to 5 O, 0.8 Å deep: 21.31", "Hf bonded to 5 O, 1.9 Å deep: 21.94", "O bonded to 2 Hf, 0.5 Å deep: 534.55", "O bonded to 2 Hf, 0.4 Å deep: 535.39", "Hf bonded to 6 O, 1.3 Å deep: 21.36", "Hf bonded to 6 O, 2.1 Å deep: 22.14", "Hf bonded to 7 O, 2.2 Å deep: 22.02", "O bonded to 4 Hf, 2.2 Å deep: 536.06"], "structure": {"about": "In Å, with z along the outward normal. The atoms with lines are numbered, and the rest of the species and the slab's nearest atoms follow.", "cell_ang": [[11.045, 0.0, 0.0], [-0.301, 10.819, 0.0], [0.0, 0.0, 24.0]], "atoms": ["O1 0.00 0.00 0.00", "C2 -0.93 0.04 1.07", "C3 -2.17 -0.78 0.76", "Hf4 -0.29 0.17 -1.98", "O5 2.54 -0.04 0.12", "H -1.90 -1.81 0.51", "H -2.71 -0.35 -0.10", "H -2.85 -0.78 1.61", "H -1.19 1.08 1.27", "H -0.44 -0.36 1.97", "H 1.56 0.03 0.33", "O 1.62 0.04 -2.47", "O -0.62 -1.85 -2.16", "Hf 2.98 1.34 -1.42", "Hf 2.82 -1.89 -0.92", "O -1.19 2.04 -1.44", "O -2.23 0.10 -2.95", "O -0.12 1.14 -4.01", "O 4.16 -0.45 -1.94", "O 1.44 2.59 -1.53", "O -3.19 -3.38 -1.74", "Hf -2.80 2.11 -2.63", "Hf -2.45 -1.98 -3.18", "Hf 1.82 0.95 -4.44", "O -4.46 -1.36 -2.78", "O 1.30 -3.11 -0.54", "O 4.24 2.75 -0.79", "O -1.17 -1.51 -4.83", "O 4.47 -2.87 -0.53", "Hf -1.61 0.44 -5.27"]}, "run_times": ["the ground state of a slab in VASP, in PBEsol and then r²SCAN and then HSE06, with its answer to a field (102 atoms): 1,864 s on 16 vCPUs (AMD EPYC).", "a core hole of a slab in VASP, in PBEsol and then r²SCAN and then HSE06, 5 runs (102 atoms): 960 to 1,483 s each on 16 vCPUs (AMD EPYC, Intel Xeon)."]}